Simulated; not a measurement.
{"formula": "Ag2SeO3", "space_group": "P2_1/c", "property": "point defect", "of": {"defect": "Cl on O's site", "site": ["O", "4e", 0.2739, 0.5347, 0.313]}, "method": {"name": "r²SCAN supercell at one k-point, searched from several starting structures in PBEsol, relaxed in VASP, given its energies by single points in our DFT code, corrected for its size, and set against HSE06's band edges", "program": "VASP 6.6.1 for the supercells' structures, with our DFT code for their energies, our DFT code for the band edges and the permittivity, and pydefect 0.10.1 for the correction", "known_error": "Twenty donors' levels were 0.15 eV from measured ones on average, but the seven deeper than 0.1 eV were 0.4 off and the worst 1.4; formation energies were 0.5 eV off for Schottky and Frenkel pairs, nearly all in halides, and a like calculation of neutral oxygen vacancies was 0.8 eV off. All those tests but the oxygen vacancies' had VASP's energies for the supercells, and not our DFT code's. The cells weren't relaxed again in our DFT code, which would usually change the energies only slightly. A capture's relaxation and emission peak are more sensitive to that."}, "notes": ["The remaining notes are on the crystal's structure and ground state.", "r²SCAN puts Cu's and Ag's filled d levels too high, so such a compound's gap is typically 0.8 to 1.5 eV too narrow, and can close."], "caution": "Some of these results are doubtful; see the notes after them.", "structure": {"cell": {"a": 4.821, "b": 10.358, "c": 6.986, "beta": 89.7}, "sites": [["Ag", "4e", 0.2293, 0.0848, 0.1271], ["Ag", "4e", 0.2217, 0.7492, 0.0965], ["Se", "4e", 0.2515, 0.0924, 0.6578], ["O", "4e", 0.1034, 0.6064, 0.8557], ["O", "4e", 0.2739, 0.5347, 0.313], ["O", "4e", 0.3124, 0.2186, 0.812]], "relaxed_in": "r²SCAN", "starting_structure": "a calculated one from the Materials Project"}, "values": {"host_band_gap_eV": 3.35, "stable_charges": [1, 0, -1], "transition_levels": [{"charges": "+1/0", "above_valence_band_eV": 1.76, "below_conduction_band_eV": 1.59}, {"charges": "0/-1", "above_valence_band_eV": 2.19, "below_conduction_band_eV": 1.16}], "formation_energy_with_fermi_level_at_valence_band_top_eV": {"+1": -0.33, "0": 1.43, "-1": 3.62}, "formation_energy_with_fermi_level_in_mid_gap_eV": 1.34, "growth_for_these_energies": {"chemical_potentials_from_elements_at_0_K_eV": {"Cl": -1.22, "O": -0.99}, "in_equilibrium_with": ["solid SeO₂ from the Materials Project", "solid Ag₂Se from the Materials Project", "solid Ag₅Se₂Cl (structure by analogy)"]}, "unpaired_electrons": {"+1": 0, "0": 1, "-1": 0}, "capture_of_a_carrier": {"charge_before": 0, "captures": "hole", "zero_phonon_line_eV": 1.76, "relaxation_energy_eV": null, "mean_phonon_energy_meV": null, "huang_rhys_factor": null, "classical_barrier_to_nonradiative_capture_eV": null, "emission_peak_if_radiative_eV": null, "emission_width_at_300_K_eV": null}}, "ground_state": {"method": "r²SCAN", "program": "our DFT code", "energy_above_hull_meV_per_atom": 0, "magnetic_order": "none"}, "notes_on_the_results": {"notes": ["Charges from +1 to −1 were calculated, in a supercell of 96 atoms whose images lie 11.9 Å apart. There, at one mean-value k-point, away from Γ, VASP relaxed 13 defect structures with PBEsol, and then, with r²SCAN, the best at each charge that the defect held. A relaxation stops, often at its first step in the second functional, once it is predicted to gain under 4 meV more in the first or 8 meV in the second, and that gain is counted. One that runs out of steps may have up to 50 meV left. The size correction (after Kumagai and Oba) uses a static permittivity of 8.4 to 11.7 by axis. Of three sites it is on the one that is lowest at a charge of +1, by 0.08 and 0.26 eV in PBEsol. Its other charges were started only there, and on another site its levels may differ.", "Aligned by the mean electrostatic potential, HSE06's valence-band top lies 0.82 eV below r²SCAN's, and its conduction-band bottom 0.35 eV above r²SCAN's, whose gap is 2.18 eV with the supercell's settings. Unless it is said below, a deep level stays put while those edges move, so its depth changes by that edge's shift.", "The formation energies and levels are from single points in our DFT code with r²SCAN, at the same k-point, on the structures that VASP relaxed: the perfect cell's and the defect's at charges of +1, 0 and −1. The elements' energies are our DFT code's too, as the chemical potentials are. The structures, the spins, the orbitals that decide which states count and the relaxation that follows a capture are VASP's. So are r²SCAN's own gap and band edges above, and the energy by which the perfect crystal traps a carrier, which therefore compares only roughly with the energies here.", "At a charge of +1, it has 1 Se at 2.49 Å and 5 Ag at 2.68 to 3.01 Å, where O had 1 Se at 1.71 Å and 4 Ag at 2.49 to 2.70 Å, and lies 0.5 Å off the site. At a charge of 0, with one unpaired electron and 78% of the atoms' spin on one Se, two O and one Ag, it has 5 Ag at 2.57 to 2.86 Å, 1 Se at 3.08 Å and 1 O at 3.12 Å, where O had 1 Se at 1.71 Å, 4 Ag at 2.49 to 2.70 Å and 1 O at 2.62 Å, and lies 0.6 Å off the site, and one Se atom has moved 1.0 Å away from the defect's site. At a charge of −1, it has 5 Ag at 2.54 to 2.88 Å, where O had 1 Se at 1.71 Å and 4 Ag at 2.49 to 2.70 Å (of which 1 Se is now 3.27 Å away), and lies 0.7 Å off the site, and one Se atom has moved 1.2 Å away from the defect's site.", "By these energies the crystal can't form from O₂ at 1000 K and 1 bar (−1.10 eV for O), so the growth that needs the least of that gas is taken, whether or not it is the best.", "At a charge of 0 the defect can capture a hole from the valence-band top, which frees 1.76 eV. The energy that the atoms then give to phonons is uncertain, since before they move the captured carrier may lie partly in a band, so it isn't given, and nor is what follows from it. Any error in HSE06's gap passes into these energies. The hole is taken from its band's edge, though by this method it first traps itself in this crystal, by 0.44 eV, which would lower the zero-phonon line by as much.", "At a charge of −1 at least one starting structure didn't settle, or rearranged the whole cell, and is left out.", "With the Fermi level less than 0.33 eV above the valence-band top its energy is below zero, so it would form until it had pushed the Fermi level back. The supercell's shape and volume were held, and the strain around this Cl reaches its images, so the formation energies may be too high or too low.", "Only the nearest neighbours are listed, so longer bonds may be left out. HSE06 often makes so wide a gap too narrow, by a few tenths of an eV or, in the widest, by over 2 eV, so levels may lie further from one edge or both than is given, and one just inside the true gap may be missed. The edges' error also passes into the formation energies of charged states, and of those with a shallow or localised carrier."]}, "run_times": {"this_property": ["Our DFT code, r²SCAN single point, 5 runs: from 17 s (24 atoms, 36 k-points) to 94 s (96 atoms, 1 k-point, spin-polarised) on 4 vCPUs, summing to 4.3 min.", "Our DFT code, HSE06 single point with band energies (24 atoms, 45 k-points, bands at 3 k-points): 5.8 min on 16 vCPUs (AMD EPYC).", "Our DFT code, r²SCAN single point with band energies (24 atoms, 72 k-points, bands at 4 k-points): 13 s on 16 vCPUs (AMD EPYC).", "Our DFT code, r²SCAN DFPT Γ-point phonons, permittivity and Born charges with their ground state (24 atoms, 48 k-points, further k-points of its own for the field's response): 2.4 min on 16 vCPUs (AMD EPYC).", "pydefect, finite-size charge corrections, 14 runs: 3 s each on 4 vCPUs (AMD EPYC), summing to 42 s.", "Its runs, timed or not, include those on the perfect crystal, and any on an element, but not those behind its hull of competing phases."]}}